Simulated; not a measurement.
{"formula": "SrIrO3", "space_group": "C2/c", "property": "surface energy and work function", "of": {"face": "(0 1 0)", "termination": "half a plane of SrIrO, with 2 O at 0.92 Å beneath it as cut"}, "method": {"name": "r²SCAN on a slab", "program": "dft", "known_error": "In our r²SCAN tests on four faces of Fe and Ni, work functions were 0.25 to 1.0 eV too low, and Fe's mean surface energy matched measurement; other magnets' are untested."}, "notes": ["Those differ slightly, which adds to the error of any difference between the runs, and can by itself fail a check.", "The slab was started in the crystal's magnetic order, and no other was tried at the face.", "The surface stress is rough: in our test on one face of a metal, it went from 0.8 to 1.9 N/m with the mesh and the thickness.", "The moments are sizes, for each element's outermost atoms, however deep those lie. Each is within a sphere whose radius is about 0.4 of its atom's shortest bond, so a change in that bond at the face changes the value by that alone.", "The cut leaves half of one plane on each side, and a face that ends in a whole plane can have very different values.", "The cut breaks 25.1 Sr–O (2.66 to 3.04 Å) and 7.5 Ir–O (1.98 to 2.01 Å) bonds per nm², for the two new faces together.", "The slab is bare and stoichiometric. A learned potential (PET-OMat) chose its cut and starting positions, from which r²SCAN relaxed it, with its middle held. A reconstruction may have been missed, and no other thickness was tried.", "The values leave out spin–orbit coupling.", "The remaining notes are on the crystal's structure and ground state.", "A real form can lie above another if it is made at high pressure or temperature. DFT can also misrank two forms, as r²SCAN puts rutile above anatase, and hcp Co above bcc.", "Without a U, r²SCAN can turn an insulating oxide or halide with moments into a metal.", "r²SCAN can give a metal moments that are too large, or that the real one lacks, and can choose the wrong order."], "caution": "The crystal's structure or ground state is in some doubt; see the notes after the results.", "values": {"surface_energy_J_per_m2": 1.05, "work_function_eV": 3.87, "tensile_surface_stress_averaged_over_directions_N_per_m": 0.0, "outer_atoms_move_out_from_slab_middle_A": {"O": 0.02, "Ir": -0.64, "Sr": -0.2}, "moment_within_spheres_of_topmost_atoms_μB": {"Ir": 0.02}, "their_moment_within_spheres_in_the_crystal_μB": {"Ir": 0.61}}, "measured": ["Measured on SrIrO3 (orthorhombic perovskite, Pnma): work function 5.3 eV (film, XPS secondary electron cut-off)."], "structure": {"cell": {"a": 5.612, "b": 9.569, "c": 14.219, "beta": 93.4}, "sites": [["Sr", "4e", 0, 0.0079, 0.25], ["Sr", "8f", 0.0156, 0.3337, 0.6003], ["Ir", "4a", 0, 0, 0], ["Ir", "8f", 0.021, 0.336, 0.1538], ["O", "4e", 0, 0.4953, 0.25], ["O", "8f", 0.0773, 0.1491, 0.094], ["O", "8f", 0.1738, 0.0939, 0.8999], ["O", "8f", 0.1972, 0.403, 0.455], ["O", "8f", 0.231, 0.2644, 0.2646]], "relaxed_in": "r²SCAN", "starting_structure": "a calculated one from the Materials Project", "slab": {"atoms": 90, "thickness_A": 14.4, "surface_cell": {"a": 5.61, "b": 14.22, "gamma": 93.4}}}, "ground_state": {"method": "r²SCAN", "program": "dft", "energy_above_hull_meV_per_atom": 36, "magnetic_order": "ferromagnetic"}, "notes_on_the_results": {"notes": ["The remaining notes are on the crystal's structure and ground state.", "The crystal lies 36 meV per atom above another structure of this formula, one built by analogy with a form of CaIrO₃, in space group Cmcm.", "The ground state leaves out spin–orbit coupling, which is strong on Ir, and can change or remove the moments, and with them the order and any gap.", "A further run with spin–orbit coupling ended with markedly other moments than the ground state's, which may or may not be the coupling's doing."]}, "run_times": {"this_property": ["The learned potential PET-OMat, first guess at the structure, which DFT may not use (30 atoms): 12 s on 4 vCPUs (AMD EPYC).", "The learned potential PET-OMat, screening and relaxations of candidate slabs, 4 runs: from 3.0 min (at most 96 atoms, 1 face) to 11 min (at most 96 atoms, 10 faces) on 16 vCPUs (AMD EPYC), summing to 25 min.", "r²SCAN relaxation in a fixed cell, 4 runs (spin-polarised, cell with vacuum): from 2.8 min (60 atoms, 28 k-points, 8 steps) to 28 min (90 atoms, 21 k-points, 18 steps) on 16 vCPUs (AMD EPYC), summing to 48 min.", "r²SCAN single point, 2 runs (90 atoms, 40 k-points, spin-polarised, cell with vacuum): 6.3 to 6.5 min each on 32 vCPUs (AMD EPYC).", "r²SCAN single point, 5 runs (spin-polarised): from 2.5 min (60 atoms, 60 k-points, cell with vacuum) to 5.6 min (90 atoms, 40 k-points, cell with vacuum) on 16 vCPUs (AMD EPYC), summing to 17 min.", "r²SCAN single point (90 atoms, 40 k-points, spin-polarised, cell with vacuum): 25 min on 32 vCPUs (AMD EPYC).", "r²SCAN relaxation in a fixed cell (90 atoms, 21 k-points, spin-polarised, cell with vacuum, 8 steps): 1.8 h on 16 vCPUs (AMD EPYC).", "Together these used 72 vCPU-hours.", "These runs were for 5 cuts of its faces together."]}}